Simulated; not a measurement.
{"series": "Ions by the loss of X from WX, in the gas", "what_changes": "the ligand X", "about": "These values are gathered from the members' own records, and the series may have further members that aren't given here. A pair of members is compared in the methods that have both. The methods disagree on it if two put it in opposite orders, each by more than any stated margin, and it's otherwise too close to tell if one is within that margin. Signs are counted likewise. A percentage is null where the mean size is within the margin. Agreement between methods doesn't show that they're right.", "quantities": [{"quantity": "the threshold at 0 K of dissociative attachment, with the electron on what is lost, in eV", "methods_and_checks": ["A threshold is the least energy that an electron has to bring for the parts at rest, with no barrier or resonance calculated, and a negative one means that the step gives out energy. Single points in PySCF, in a triple-zeta basis with diffuse functions (quadruple zeta for CCSD(T)), on ωB97X-D3(BJ) structures, with a shared spin–orbit shift and, unless the value is vertical, zero-point energy. A member may never have been made. Each ion has the lowest form that any start reached. Other isomers weren't searched for, and may lie lower. Thresholds of attachment aren't checked against measurements."], "members": [{"member": "e⁻ + WCp → W + Cp⁻ (X = Cp)", "note": "The sextet of WCp lies too close to its quartet to be sure of its spin. WCp keeps 1 imaginary mode, of up to 73i cm⁻¹, which pushing the atoms that way didn't remove. Its own record has more doubts.", "ωB97M-V": 1.6, "PBE0-D3(BJ)": 1.58, "r²SCAN-D4": 1.49, "B2GP-PLYP-D3(BJ)": 1.95, "CCSD(T)": 1.62}, {"member": "e⁻ + WH → W + H⁻ (X = H)", "note": "The quintet of W lies too close to its septet to be sure of its spin.", "ωB97M-V": 2.11, "PBE0-D3(BJ)": 2.17, "r²SCAN-D4": 2.12, "B2GP-PLYP-D3(BJ)": 2.34, "CCSD(T)": 2.08}, {"member": "e⁻ + WMe → W + CH3⁻ (X = Me)", "note": "The quintet of W lies too close to its septet to be sure of its spin.", "ωB97M-V": 2.65, "PBE0-D3(BJ)": 2.72, "r²SCAN-D4": 2.67, "B2GP-PLYP-D3(BJ)": 2.8, "CCSD(T)": 2.54}, {"member": "e⁻ + WF → W + F⁻ (X = F)", "note": "The quintet of W lies too close to its septet to be sure of its spin.", "ωB97M-V": 2.12, "PBE0-D3(BJ)": 2.03, "r²SCAN-D4": 2.14, "B2GP-PLYP-D3(BJ)": 2.12, "CCSD(T)": 2.0}, {"member": "e⁻ + WCl → W + Cl⁻ (X = Cl)", "note": "The quintet of W lies too close to its septet to be sure of its spin.", "ωB97M-V": 0.7, "PBE0-D3(BJ)": 0.66, "r²SCAN-D4": 0.67, "B2GP-PLYP-D3(BJ)": 0.82, "CCSD(T)": 0.62}, {"member": "e⁻ + WBr → W + Br⁻ (X = Br)", "note": "The quintet of W lies too close to its septet to be sure of its spin.", "ωB97M-V": 0.35, "PBE0-D3(BJ)": 0.32, "r²SCAN-D4": 0.31, "B2GP-PLYP-D3(BJ)": 0.52, "CCSD(T)": 0.27}, {"member": "e⁻ + WI → W + I⁻ (X = I)", "note": "The quintet of W lies too close to its septet to be sure of its spin.", "ωB97M-V": -0.06, "PBE0-D3(BJ)": -0.06, "r²SCAN-D4": -0.1, "B2GP-PLYP-D3(BJ)": 0.2, "CCSD(T)": -0.12}, {"member": "e⁻ + W(NH2) → W + NH2⁻ (X = NH2, amido)", "note": "The methods disagree on the spin of W(NH2): the sextet is lower in PBE0-D3(BJ) and r²SCAN-D4, by up to 0.19 eV. The relaxed W(NH2) is taken as the quartet in every method. The spin–orbit shift, which is only rough for a transition metal's ions, is 0.31 eV for this value. Its own record has more doubts.", "ωB97M-V": 3.3, "PBE0-D3(BJ)": 2.92, "r²SCAN-D4": 2.78, "B2GP-PLYP-D3(BJ)": 3.32, "CCSD(T)": 3.08}, {"member": "e⁻ + W(NMe2) → W + NMe2⁻ (X = NMe2, dimethylamido)", "note": "The spin–orbit shift, which is only rough for a transition metal's ions, is 0.30 eV for this value. The quintet of W lies too close to its septet to be sure of its spin.", "ωB97M-V": 3.13, "PBE0-D3(BJ)": 2.74, "r²SCAN-D4": 2.61, "B2GP-PLYP-D3(BJ)": 3.3, "CCSD(T)": 3.06}, {"member": "e⁻ + W(OH) → W + OH⁻ (X = OH, hydroxo)", "note": "The methods disagree on the spin of W(OH): the sextet is lower in PBE0-D3(BJ) and r²SCAN-D4, by up to 0.45 eV. The relaxed W(OH) is taken as the quartet in every method. The spin–orbit shift, which is only rough for a transition metal's ions, is 0.36 eV for this value. Its own record has more doubts.", "ωB97M-V": 2.95, "PBE0-D3(BJ)": 2.5, "r²SCAN-D4": 2.41, "B2GP-PLYP-D3(BJ)": 2.9, "CCSD(T)": 2.7}, {"member": "e⁻ + W(OMe) → W + OCH3⁻ (X = OMe, methoxo)", "note": "The methods disagree on the spin of W(OMe): the sextet is lower in PBE0-D3(BJ) and r²SCAN-D4, by up to 0.33 eV. The relaxed W(OMe) is taken as the quartet in every method. The spin–orbit shift, which is only rough for a transition metal's ions, is 0.35 eV for this value. Its own record has more doubts.", "ωB97M-V": 2.66, "PBE0-D3(BJ)": 2.17, "r²SCAN-D4": 2.1, "B2GP-PLYP-D3(BJ)": 2.73, "CCSD(T)": 2.51}], "agreement": {"margin": 0.05, "all methods": {"on_each_member's_sign": {"agree": 10, "disagree": 1}, "on_each_pair's_order": {"agree": 48, "disagree": 2, "too_close_to_tell": 5}}, "PBE0-D3(BJ) against ωB97M-V": {"on_each_member's_sign": {"agree": 11, "disagree": 0}, "on_each_pair's_order": {"agree": 50, "disagree": 1, "too_close_to_tell": 4}, "mean_difference": -0.16, "mean_absolute_difference_as_percent_of_the_mean_size": 9.3, "mean_absolute_difference_in_changes_between_members_as_percent_of_their_mean_size": 18.2}, "r²SCAN-D4 against ωB97M-V": {"on_each_member's_sign": {"agree": 11, "disagree": 0}, "on_each_pair's_order": {"agree": 49, "disagree": 2, "too_close_to_tell": 4}, "mean_difference": -0.21, "mean_absolute_difference_as_percent_of_the_mean_size": 11.1, "mean_absolute_difference_in_changes_between_members_as_percent_of_their_mean_size": 20.8}, "B2GP-PLYP-D3(BJ) against ωB97M-V": {"on_each_member's_sign": {"agree": 10, "disagree": 1}, "on_each_pair's_order": {"agree": 52, "disagree": 0, "too_close_to_tell": 3}, "mean_difference": 0.135, "mean_absolute_difference_as_percent_of_the_mean_size": 7.4, "mean_absolute_difference_in_changes_between_members_as_percent_of_their_mean_size": 10.5}, "CCSD(T) against ωB97M-V": {"on_each_member's_sign": {"agree": 11, "disagree": 0}, "on_each_pair's_order": {"agree": 52, "disagree": 0, "too_close_to_tell": 3}, "mean_difference": -0.105, "mean_absolute_difference_as_percent_of_the_mean_size": 5.5, "mean_absolute_difference_in_changes_between_members_as_percent_of_their_mean_size": 6.7}}}, {"quantity": "the threshold at 0 K of dissociative ionisation, in eV", "methods_and_checks": ["A threshold is the least energy that an electron has to bring for the parts at rest, with no barrier or resonance calculated, and a negative one means that the step gives out energy. Single points in PySCF, in a triple-zeta basis with diffuse functions (quadruple zeta for CCSD(T)), on ωB97X-D3(BJ) structures, with a shared spin–orbit shift and, unless the value is vertical, zero-point energy. A member may never have been made. Each ion has the lowest form that any start reached. Other isomers weren't searched for, and may lie lower. The check that follows covers only the members that are marked as within it. On 16 measured thresholds of dissociative ionisation (of halomethanes, three hydrides and three carbonyls), ωB97M-V is off by a mean of 0.25 eV (2.1%), which passes the limit of 3% that was set beforehand, as do its trends."], "members": [{"member": "e⁻ + WCp → W⁺ + Cp + 2 e⁻ (X = Cp)", "note": "CCSD(T) is unsure, since its triples move it by 0.62 eV for this value. The sextet of WCp lies too close to its quartet to be sure of its spin. Its own record has more doubts.", "ωB97M-V": 10.95, "PBE0-D3(BJ)": 11.13, "r²SCAN-D4": 11.1, "B2GP-PLYP-D3(BJ)": 11.32, "CCSD(T)": 11.07}, {"member": "e⁻ + WH → W⁺ + H + 2 e⁻ (X = H)", "note": "The spin–orbit shift, which is only rough for a transition metal's ions, is 0.26 eV for this value.", "ωB97M-V": 10.45, "PBE0-D3(BJ)": 10.57, "r²SCAN-D4": 10.72, "B2GP-PLYP-D3(BJ)": 10.38, "CCSD(T)": 10.44}, {"member": "e⁻ + WMe → W⁺ + CH3 + 2 e⁻ (X = Me)", "ωB97M-V": 10.28, "PBE0-D3(BJ)": 10.46, "r²SCAN-D4": 10.46, "B2GP-PLYP-D3(BJ)": 10.27, "CCSD(T)": 10.23}, {"member": "e⁻ + WF → W⁺ + F + 2 e⁻ (X = F)", "note": "The spin–orbit shift, which is only rough for a transition metal's ions, is 0.21 eV for this value.", "ωB97M-V": 13.03, "PBE0-D3(BJ)": 13.07, "r²SCAN-D4": 13.34, "B2GP-PLYP-D3(BJ)": 13.0, "CCSD(T)": 12.98}, {"member": "e⁻ + WCl → W⁺ + Cl + 2 e⁻ (X = Cl)", "note": "The spin–orbit shift, which is only rough for a transition metal's ions, is 0.26 eV for this value.", "ωB97M-V": 11.86, "PBE0-D3(BJ)": 12.0, "r²SCAN-D4": 12.16, "B2GP-PLYP-D3(BJ)": 11.85, "CCSD(T)": 11.78}, {"member": "e⁻ + WBr → W⁺ + Br + 2 e⁻ (X = Br)", "note": "The spin–orbit shift, which is only rough for a transition metal's ions, is 0.37 eV for this value.", "ωB97M-V": 11.16, "PBE0-D3(BJ)": 11.4, "r²SCAN-D4": 11.56, "B2GP-PLYP-D3(BJ)": 11.28, "CCSD(T)": 11.17}, {"member": "e⁻ + WI → W⁺ + I + 2 e⁻ (X = I)", "note": "The spin–orbit shift, which is only rough for a transition metal's ions, is 0.52 eV for this value.", "ωB97M-V": 10.44, "PBE0-D3(BJ)": 10.72, "r²SCAN-D4": 10.83, "B2GP-PLYP-D3(BJ)": 10.63, "CCSD(T)": 10.46}, {"member": "e⁻ + W(NH2) → W⁺ + NH2 + 2 e⁻ (X = NH2, amido)", "note": "The methods disagree on the spin of W(NH2): the sextet is lower in PBE0-D3(BJ) and r²SCAN-D4, by up to 0.19 eV. The relaxed W(NH2) is taken as the quartet in every method.", "ωB97M-V": 11.54, "PBE0-D3(BJ)": 11.28, "r²SCAN-D4": 11.23, "B2GP-PLYP-D3(BJ)": 11.49, "CCSD(T)": 11.44}, {"member": "e⁻ + W(NMe2) → W⁺ + NMe2 + 2 e⁻ (X = NMe2, dimethylamido)", "ωB97M-V": 11.17, "PBE0-D3(BJ)": 10.95, "r²SCAN-D4": 10.93, "B2GP-PLYP-D3(BJ)": 11.29, "CCSD(T)": 11.21}, {"member": "e⁻ + W(OH) → W⁺ + OH + 2 e⁻ (X = OH, hydroxo)", "note": "The methods disagree on the spin of W(OH): the sextet is lower in PBE0-D3(BJ) and r²SCAN-D4, by up to 0.45 eV. The relaxed W(OH) is taken as the quartet in every method.", "ωB97M-V": 12.23, "PBE0-D3(BJ)": 11.89, "r²SCAN-D4": 11.94, "B2GP-PLYP-D3(BJ)": 12.16, "CCSD(T)": 12.12}, {"member": "e⁻ + W(OMe) → W⁺ + OCH3 + 2 e⁻ (X = OMe, methoxo)", "note": "The methods disagree on the spin of W(OMe): the sextet is lower in PBE0-D3(BJ) and r²SCAN-D4, by up to 0.33 eV. The relaxed W(OMe) is taken as the quartet in every method.", "ωB97M-V": 11.69, "PBE0-D3(BJ)": 11.36, "r²SCAN-D4": 11.41, "B2GP-PLYP-D3(BJ)": 11.76, "CCSD(T)": 11.69}], "agreement": {"margin": 0.05, "all methods": {"on_each_member's_sign": {"agree": 11, "disagree": 0}, "on_each_pair's_order": {"agree": 48, "disagree": 4, "too_close_to_tell": 3}}, "PBE0-D3(BJ) against ωB97M-V": {"on_each_member's_sign": {"agree": 11, "disagree": 0}, "on_each_pair's_order": {"agree": 49, "disagree": 3, "too_close_to_tell": 3}, "mean_difference": 0.00273, "mean_absolute_difference_as_percent_of_the_mean_size": 1.9, "mean_absolute_difference_in_changes_between_members_as_percent_of_their_mean_size": 28.1}, "r²SCAN-D4 against ωB97M-V": {"on_each_member's_sign": {"agree": 11, "disagree": 0}, "on_each_pair's_order": {"agree": 49, "disagree": 4, "too_close_to_tell": 2}, "mean_difference": 0.08, "mean_absolute_difference_as_percent_of_the_mean_size": 2.5, "mean_absolute_difference_in_changes_between_members_as_percent_of_their_mean_size": 34.2}, "B2GP-PLYP-D3(BJ) against ωB97M-V": {"on_each_member's_sign": {"agree": 11, "disagree": 0}, "on_each_pair's_order": {"agree": 51, "disagree": 0, "too_close_to_tell": 4}, "mean_difference": 0.0573, "mean_absolute_difference_as_percent_of_the_mean_size": 0.9, "mean_absolute_difference_in_changes_between_members_as_percent_of_their_mean_size": 15.3}, "CCSD(T) against ωB97M-V": {"on_each_member's_sign": {"agree": 11, "disagree": 0}, "on_each_pair's_order": {"agree": 53, "disagree": 0, "too_close_to_tell": 2}, "mean_difference": -0.0191, "mean_absolute_difference_as_percent_of_the_mean_size": 0.5, "mean_absolute_difference_in_changes_between_members_as_percent_of_their_mean_size": 8.1}}}, {"quantity": "the threshold at 0 K of dissociative attachment, with the electron on what remains, in eV", "methods_and_checks": ["A threshold is the least energy that an electron has to bring for the parts at rest, with no barrier or resonance calculated, and a negative one means that the step gives out energy. Single points in PySCF, in a triple-zeta basis with diffuse functions (quadruple zeta for CCSD(T)), on ωB97X-D3(BJ) structures, with a shared spin–orbit shift and, unless the value is vertical, zero-point energy. A member may never have been made. Each ion has the lowest form that any start reached. Other isomers weren't searched for, and may lie lower. Thresholds of attachment aren't checked against measurements."], "members": [{"member": "e⁻ + WCp → W⁻ + Cp (X = Cp)", "note": "The sextet of WCp lies too close to its quartet to be sure of its spin. WCp keeps 1 imaginary mode, of up to 73i cm⁻¹, which pushing the atoms that way didn't remove.", "ωB97M-V": 2.32, "PBE0-D3(BJ)": 2.55, "r²SCAN-D4": 2.48, "B2GP-PLYP-D3(BJ)": 2.78, "CCSD(T)": 2.33}, {"member": "e⁻ + WH → W⁻ + H (X = H)", "ωB97M-V": 1.81, "PBE0-D3(BJ)": 1.99, "r²SCAN-D4": 2.11, "B2GP-PLYP-D3(BJ)": 1.84, "CCSD(T)": 1.71}, {"member": "e⁻ + WMe → W⁻ + CH3 (X = Me)", "ωB97M-V": 1.65, "PBE0-D3(BJ)": 1.89, "r²SCAN-D4": 1.85, "B2GP-PLYP-D3(BJ)": 1.74, "CCSD(T)": 1.49}, {"member": "e⁻ + WF → W⁻ + F (X = F)", "ωB97M-V": 4.4, "PBE0-D3(BJ)": 4.49, "r²SCAN-D4": 4.73, "B2GP-PLYP-D3(BJ)": 4.46, "CCSD(T)": 4.24}, {"member": "e⁻ + WCl → W⁻ + Cl (X = Cl)", "ωB97M-V": 3.22, "PBE0-D3(BJ)": 3.42, "r²SCAN-D4": 3.55, "B2GP-PLYP-D3(BJ)": 3.31, "CCSD(T)": 3.04}, {"member": "e⁻ + WBr → W⁻ + Br (X = Br)", "ωB97M-V": 2.52, "PBE0-D3(BJ)": 2.82, "r²SCAN-D4": 2.95, "B2GP-PLYP-D3(BJ)": 2.74, "CCSD(T)": 2.43}, {"member": "e⁻ + WI → W⁻ + I (X = I)", "note": "The spin–orbit shift, which is only rough for a transition metal's ions, is 0.24 eV for this value.", "ωB97M-V": 1.81, "PBE0-D3(BJ)": 2.14, "r²SCAN-D4": 2.21, "B2GP-PLYP-D3(BJ)": 2.1, "CCSD(T)": 1.72}, {"member": "e⁻ + W(NH2) → W⁻ + NH2 (X = NH2, amido)", "note": "The methods disagree on the spin of W(NH2): the sextet is lower in PBE0-D3(BJ) and r²SCAN-D4, by up to 0.19 eV. The relaxed W(NH2) is taken as the quartet in every method.", "ωB97M-V": 2.91, "PBE0-D3(BJ)": 2.7, "r²SCAN-D4": 2.62, "B2GP-PLYP-D3(BJ)": 2.95, "CCSD(T)": 2.71}, {"member": "e⁻ + W(NMe2) → W⁻ + NMe2 (X = NMe2, dimethylamido)", "ωB97M-V": 2.54, "PBE0-D3(BJ)": 2.38, "r²SCAN-D4": 2.31, "B2GP-PLYP-D3(BJ)": 2.76, "CCSD(T)": 2.47}, {"member": "e⁻ + W(OH) → W⁻ + OH (X = OH, hydroxo)", "note": "The methods disagree on the spin of W(OH): the sextet is lower in PBE0-D3(BJ) and r²SCAN-D4, by up to 0.45 eV. The relaxed W(OH) is taken as the quartet in every method. The spin–orbit shift, which is only rough for a transition metal's ions, is 0.34 eV for this value.", "ωB97M-V": 3.59, "PBE0-D3(BJ)": 3.32, "r²SCAN-D4": 3.33, "B2GP-PLYP-D3(BJ)": 3.63, "CCSD(T)": 3.38}, {"member": "e⁻ + W(OMe) → W⁻ + OCH3 (X = OMe, methoxo)", "note": "The methods disagree on the spin of W(OMe): the sextet is lower in PBE0-D3(BJ) and r²SCAN-D4, by up to 0.33 eV. The relaxed W(OMe) is taken as the quartet in every method. The spin–orbit shift, which is only rough for a transition metal's ions, is 0.33 eV for this value.", "ωB97M-V": 3.06, "PBE0-D3(BJ)": 2.79, "r²SCAN-D4": 2.8, "B2GP-PLYP-D3(BJ)": 3.22, "CCSD(T)": 2.95}], "agreement": {"margin": 0.05, "all methods": {"on_each_member's_sign": {"agree": 11, "disagree": 0}, "on_each_pair's_order": {"agree": 48, "disagree": 4, "too_close_to_tell": 3}}, "PBE0-D3(BJ) against ωB97M-V": {"on_each_member's_sign": {"agree": 11, "disagree": 0}, "on_each_pair's_order": {"agree": 49, "disagree": 3, "too_close_to_tell": 3}, "mean_difference": 0.06, "mean_absolute_difference_as_percent_of_the_mean_size": 8.3, "mean_absolute_difference_in_changes_between_members_as_percent_of_their_mean_size": 27.9}, "r²SCAN-D4 against ωB97M-V": {"on_each_member's_sign": {"agree": 11, "disagree": 0}, "on_each_pair's_order": {"agree": 49, "disagree": 4, "too_close_to_tell": 2}, "mean_difference": 0.101, "mean_absolute_difference_as_percent_of_the_mean_size": 10.7, "mean_absolute_difference_in_changes_between_members_as_percent_of_their_mean_size": 34.4}, "B2GP-PLYP-D3(BJ) against ωB97M-V": {"on_each_member's_sign": {"agree": 11, "disagree": 0}, "on_each_pair's_order": {"agree": 51, "disagree": 0, "too_close_to_tell": 4}, "mean_difference": 0.155, "mean_absolute_difference_as_percent_of_the_mean_size": 5.7, "mean_absolute_difference_in_changes_between_members_as_percent_of_their_mean_size": 15.1}, "CCSD(T) against ωB97M-V": {"on_each_member's_sign": {"agree": 11, "disagree": 0}, "on_each_pair's_order": {"agree": 53, "disagree": 0, "too_close_to_tell": 2}, "mean_difference": -0.124, "mean_absolute_difference_as_percent_of_the_mean_size": 4.6, "mean_absolute_difference_in_changes_between_members_as_percent_of_their_mean_size": 7.7}}}]}